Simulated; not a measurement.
{"formula": "La2O2(CO3)", "space_group": "C2/c", "property": "orbital make-up of the electronic states", "method": {"name": "r²SCAN, with Löwdin's projections of the states", "program": "our DFT code", "known_error": "In our tests on 61 crystals, our DFT code and VASP agreed within 0.05 eV on a centre and 1 point on a share nine times in ten, but another choice of orbitals often changes a share by 10 to 60% of itself, and typically moves a centre by 0.1 eV, or by 0.3 for an early metal's d and 0.7 for a metal's p."}, "notes": ["Our DFT code projects the states on free atoms' orbitals, made orthogonal by Löwdin's method, and our own script averages over energy, so counts and shares are approximate.", "A shell's centre is the mean energy of the middle 80% of its filled states, over all its element's atoms, and its marks are the means around their 10% and 90% points. Its count includes its share of the bonds, so a formally empty shell has one too.", "What a shell has below the lowest energy that is counted, as in the 2s bands of N, O and F, is left out, so its count can be short.", "Energies are from the valence-band top, and states are counted down to −12 eV. A shell may have gaps between its marks, so its centre is a mean and needn't be a level. Weight in a distant band can pull a mark far out, and the centre too.", "The shares of the highest filled and the lowest empty state are means over any states that are degenerate with them. Those within 0.3 eV can differ, since a flatter band nearby can outweigh that state.", "The rest of the states lies in shells that aren't named, such as most elements' outer s, or in no orbital, as between the atoms. Most metals' empty p shells aren't projected on, so their neighbours' counts and shares take in part of that weight.", "The d shell of La is wide enough to take in part of the neighbours' states, so its weight in the filled states can be too high.", "The f shell of La is empty in the free atom, so its count is mixed in from other states, and its weight in the filled states depends much on the projection.", "r²SCAN puts the empty f levels of La too low, so their share of the lowest empty states can be too high.", "The remaining notes are on the crystal's structure and ground state.", "The gap in r²SCAN is typically 20 to 30% too narrow, by our tests."], "structure": {"cell": {"a": 12.234, "b": 7.064, "c": 16.494, "beta": 104.3}, "sites": [["La", "8f", 0.0518, 0.0871, 0.4051], ["La", "8f", 0.1136, 0.4185, 0.5969], ["La", "8f", 0.2164, 0.419, 0.9055], ["C", "4e", 0, 0.804, 0.25], ["C", "8f", 0.1931, 0.223, 0.2498], ["O", "4e", 0, 0.9851, 0.25], ["O", "8f", 0.0235, 0.2838, 0.8205], ["O", "8f", 0.0667, 0.4157, 0.4475], ["O", "8f", 0.103, 0.0815, 0.559], ["O", "8f", 0.1248, 0.2682, 0.1799], ["O", "8f", 0.1743, 0.2658, 0.321], ["O", "8f", 0.2168, 0.3677, 0.7514], ["O", "8f", 0.2296, 0.0844, 0.9408]], "relaxed_in": "r²SCAN", "starting_structure": "a calculated one from the Materials Project"}, "values": {"filled_shells": {"La 5d": {"electrons_per_atom": 1.1, "centre_eV": -1.97, "lower_mark_eV": -5.4, "upper_mark_eV": -0.8}, "La 4f": {"electrons_per_atom": 0.2, "centre_eV": -1.1, "lower_mark_eV": -3.3, "upper_mark_eV": -0.4}, "C 2p": {"electrons_per_atom": 1.4, "centre_eV": -6.19, "lower_mark_eV": -6.7, "upper_mark_eV": -5.6}, "O 2p": {"electrons_per_atom": 4.7, "centre_eV": -2.21, "lower_mark_eV": -6.6, "upper_mark_eV": -0.5}}, "shares_within_0.3_eV_of_the_valence_band_top_percent": {"O 2p": 91, "La 4f": 3, "La 5d": 3, "the rest": 4}, "shares_within_0.3_eV_of_the_conduction_band_bottom_percent": {"La 5d": 60, "La 4f": 26, "O 2p": 9, "C 2p": 1, "the rest": 3}, "shares_of_the_highest_filled_state_percent": {"O 2p": 92, "La 5d": 2, "La 4f": 2, "the rest": 4}, "shares_of_the_lowest_empty_state_percent": {"La 5d": 69, "La 4f": 19, "O 2p": 8, "the rest": 3}}, "ground_state": {"method": "r²SCAN", "program": "our DFT code", "energy_above_hull_meV_per_atom": 0, "magnetic_order": "none"}, "run_times": {"this_property": ["Our DFT code, r²SCAN single point with density of states (48 atoms, 48 k-points, 324-point k-mesh for the density of states): 2.4 min on 16 vCPUs (AMD EPYC)."]}}